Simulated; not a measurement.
{"formula": "LaAlO3", "space_group": "R-3c", "property": "a dopant's or impurity's charge states, levels and formation energy", "of": {"defect": "Sr on La's site"}, "series": ["Guests on La's site in LaAlO3 (R-3c)", "Sr on La's site in different crystals"], "results": {"r²SCAN": {"method": {"name": "r²SCAN supercell at one k-point, searched from several starting structures in PBEsol, corrected for its size, and set against HSE06's band edges", "program": "VASP 6.6.1 for the supercells and the alignment of the band edges, and our DFT code for the host's permittivities, gap in HSE06 and competing phases, with our own scripts for the search, the relaxations and the size correction", "known_error": "As it's run here, 23 levels of single acceptors were 0.20 eV from measured ones on average, or 48% of their mean depth, and mostly too deep. It gave no value for 1 more, which may be the harder ones. The tests of the method as it's run here weren't blind: the calculation, and our rules for which values count, were refined after results on those cases had been seen, though nothing was fitted to them. With earlier builds and no larger supercell, a blind test missed our pass mark on 15 acceptors, whose depths were 0.20 eV from measured ones on average (75% of the mean depth), and mostly too large. Localised holes have come out as much as 0.8 eV too deep, which for Zn in Ga₂O₃ was 108% of the measured depth. Formation energies were checked only for 8 interstitial 3d metals in Si, and were 0.43 eV (16%) from measured ones on average, and mostly too low.", "formation_energies": "They are VASP's, all lowered by 0.04 eV, which is our DFT code's difference from it on single points at a charge of −1, each with its own elements. That is because VASP's PAW files here are lighter."}, "values": {"host_band_gap_in_HSE06_eV": 5.32, "stable_charges": [0, -1], "further_charges_may_be_stable": true, "transition_levels": [{"charges": "0/-1", "rests_on": "the carrier's orbital in the distorted cell without it, which avoids self-interaction", "above_valence_band_eV": 0.62, "below_conduction_band_eV": 4.69, "kind": "hole localised at the defect"}], "formation_energy_with_fermi_level_at_valence_band_top_eV": {"+1": 1.35, "0": 1.13, "-1": 1.76}, "formation_energy_with_fermi_level_in_mid_gap_eV": -0.9, "growth_for_these_energies": {"favours_the_defect": "most", "chemical_potentials_from_elements_at_0_K_eV": {"Sr": -4.93, "La": -7.76}, "in_equilibrium_with": ["O₂ gas at 1000 K and 1 bar", "solid Sr₃Al₄O₉ (structure by analogy)", "solid SrLaAlO₄ from our own calculations"]}, "unpaired_electrons": {"0": 1, "-1": 0}}, "bader_charges": {"method": "Bader's partition of r²SCAN's density in our DFT code, on VASP's structures and spins, in units of e. They are usually much smaller than formal charges.", "by_the_cell's_charge": {"−1": {"guest": 1.6, "atom_that_it_replaces": 2.15, "nearest_neighbours": [{"element": "O", "mean_charge": -1.6, "in_the_perfect_crystal": -1.58}]}}}, "second_code": {"method": "Our DFT code repeated the stable states in r²SCAN as single points on VASP's structures and spins, with its own PAW files and its own energies of the elements. It then searched each for a lower electronic state, with the spin free and the atoms held. The structures, the band edges, any change in a larger supercell and any hydrogen-like estimate are taken from the first calculation, so those aren't checked. For a localised carrier only the closed shell at its structure was repeated, since its energy is taken from that.", "levels_above_valence_band": {"(0/−1)": {"VASP_eV": 0.62, "dft_eV": 0.62, "difference_as_percent_of_the_gap": -0.2}}, "formation_energy_from_the_elements_in_mid_gap": {"VASP_eV": 1.97, "dft_eV": 1.93, "difference_as_percent": -2.0}, "search_by_charge": {"−1": "It found no state more than 0.05 eV lower."}}}, "HSE06": {"method": {"name": "HSE06 supercell at one k-point, with the atoms relaxed from where r²SCAN left them after a search in PBEsol, and corrected for its size", "program": "Our DFT code, after the semilocal runs in VASP 6.6.1, with our own scripts for the search, the relaxations and the size correction", "known_error": "As it's run here, 22 levels of single acceptors were 0.12 eV from measured ones on average, or 29% of their mean depth. It gave no value for 2 more, which may be the harder ones. The tests of the method as it's run here weren't blind: the calculation, and our rules for which values count, were refined after results on those cases had been seen, though nothing was fitted to them. It usually binds a localised hole less deeply than the study in r²SCAN does."}, "values": {"host_band_gap_eV": 5.48, "stable_charges": null, "transition_levels": [{"charges": "+1/-1", "above_valence_band_eV": null, "below_conduction_band_eV": null}]}}, "DD-RSH-CAM": {"method": {"name": "DD-RSH-CAM supercell at one k-point, with the atoms relaxed from where r²SCAN left them after a search in PBEsol, and corrected for its size", "program": "Our DFT code, after the semilocal runs in VASP 6.6.1, with our own scripts for the search, the relaxations and the size correction", "known_error": "As it's run here, 20 levels of single acceptors were 0.53 eV from measured ones on average, or 122% of their mean depth, and mostly too deep. We count that as a miss. It gave no value for 4 more, which may be the harder ones. The tests of the method as it's run here weren't blind: the calculation, and our rules for which values count, were refined after results on those cases had been seen, though nothing was fitted to them. Localised holes have come out over 1 eV too deep, which for Li in MgO is over 150% of the measured depth."}, "values": {"host_band_gap_eV": 6.42, "stable_charges": [1, -1], "further_charges_may_be_stable": true, "transition_levels": [{"charges": "+1/-1", "above_valence_band_eV": 1.11, "below_conduction_band_eV": 5.3}]}}}, "formation_energy_from_the_elements_in_mid_gap": {"about": "The guest comes from its element at 0 K, and any atom that it replaces returns to its own, so no compound limits their chemical potentials. The Fermi level is in the middle of HSE06's gap, and each method has its own lowest charge there. The elements have r²SCAN's structures and magnetic orders in each method, but for weak moments and moves worth under 0.05 eV, and any change that r²SCAN found in a larger supercell is added in each. Unless it's noted otherwise, the r²SCAN and rev-vdW-DF2 values are VASP's, shifted by our DFT code's difference from it on single points in r²SCAN. The HSE06 value comes from the same code and supercells as its levels, with no dispersion forces. The rev-vdW-DF2 value comes from single points in VASP on r²SCAN's structures and spins, at each charge within 0.5 eV of the lowest in r²SCAN. HSE06's and rev-vdW-DF2's formation energies haven't been checked against measurements. HSE06's value rests on elemental La, and a hybrid is poorly suited to a metal with partly filled d bands.", "r²SCAN": {"program": "VASP, shifted towards our DFT code", "charge": -1, "energy_eV": 1.93}, "HSE06": {"program": "our DFT code", "charge": -1, "energy_eV": 1.97, "by_charge_with_fermi_level_at_valence_band_top_eV": {"−1": 4.71}}, "rev-vdW-DF2": {"program": "VASP, shifted towards our DFT code", "charge": -1, "energy_eV": 1.7}, "agreement": {"on_the_sign": "they agree", "spread_eV": 0.27, "spread_as_percent_of_the_mean_size": 14}}, "explaining_quantities": {"about": "These are for the first supercell, and the charges that came out stable, except those whose energy is only an estimate. Each functional relaxes from the last one's structure, and stops once it's predicted to gain under 8 meV more (16 in r²SCAN, after its first step), so distances may be a few hundredths of an Å off its own minimum, or still the last one's. One k-point can split bonds that should be equal, by as much as 6% for a soft centre in a narrow gap, and so a splitting of that size doesn't show a real distortion. A guest's move off its site may be false too. Orbitals are Kohn–Sham ones at the supercell's one k-point, which misses the band edges, and count from that functional's own valence-band top with no correction for the cell's charge, so they aren't transition levels. The nearest atoms needn't all be bonded.", "host_band_edges_on_r²SCAN's_structure_with_the_mean_potentials_aligned": {"r²SCAN": {"valence_band_top_eV": 0.0, "conduction_band_bottom_eV": 4.39}, "HSE06": {"valence_band_top_eV": -0.78, "conduction_band_bottom_eV": 4.54}}, "host_static_permittivity_in_r²SCAN_principal_values": [26.1, 26.1, 29.2], "r²SCAN": {"moments_and_shares": "within VASP's atomic spheres", "nearest_atoms_of_the_replaced_atom_Å": {"O": [2.52, 2.52, 2.52, 2.68, 2.68, 2.68, 2.68, 2.68, 2.68, 2.84, 2.85, 2.85]}, "by_charge": {"0": {"nearest_atoms_Å": {"O": [2.58, 2.58, 2.61, 2.67, 2.69, 2.7, 2.71, 2.74, 2.74, 2.79, 2.86, 2.89]}, "guest_off_its_site_Å": 0.06, "largest_move_of_a_host_atom_Å": 0.09, "percent_of_the_trapped_carrier_on_the_guest": 1}, "-1": {"nearest_atoms_Å": {"O": [2.58, 2.58, 2.59, 2.71, 2.72, 2.72, 2.72, 2.72, 2.72, 2.85, 2.86, 2.86]}, "guest_off_its_site_Å": 0.0, "largest_move_of_a_host_atom_Å": 0.06, "the_cell's_moment_μB": 0, "highest_filled_orbital": {"eV": -0.04, "percent_on_the_guest": 0}, "lowest_empty_orbital": {"eV": 4.81, "percent_on_the_guest": 1}}}}, "HSE06": {"moments_and_shares": "Hirshfeld's and Voronoi's, in our DFT code", "nearest_atoms_of_the_replaced_atom_Å": {"O": [2.49, 2.49, 2.5, 2.68, 2.68, 2.69, 2.69, 2.69, 2.69, 2.86, 2.88, 2.88]}, "by_charge": {"+1": {"is_settled": false, "nearest_atoms_Å": {"O": [2.6, 2.63, 2.66, 2.67, 2.72, 2.72, 2.76, 2.77, 2.78, 2.79, 2.81, 2.87]}, "guest_off_its_site_Å": 0.06, "largest_move_of_a_host_atom_Å": 0.96, "the_cell's_moment_μB": 0, "highest_filled_orbital": {"eV": -0.08, "percent_on_the_guest": 0}, "lowest_empty_orbital": {"eV": 4.85, "percent_on_the_guest": 2}}, "-1": {"is_settled": false, "nearest_atoms_Å": {"O": [2.56, 2.56, 2.57, 2.71, 2.72, 2.72, 2.72, 2.74, 2.74, 2.88, 2.89, 2.89]}, "guest_off_its_site_Å": 0.01, "largest_move_of_a_host_atom_Å": 0.07, "the_cell's_moment_μB": 0, "highest_filled_orbital": {"eV": -0.05, "percent_on_the_guest": 0}, "lowest_empty_orbital": {"eV": 5.99, "percent_on_the_guest": 1}}}}, "DD-RSH-CAM": {"moments_and_shares": "Hirshfeld's and Voronoi's, in our DFT code", "nearest_atoms_of_the_replaced_atom_Å": {"O": [2.5, 2.51, 2.51, 2.68, 2.68, 2.68, 2.69, 2.69, 2.69, 2.86, 2.86, 2.87]}, "by_charge": {"+1": {"nearest_atoms_Å": {"O": [2.61, 2.63, 2.67, 2.67, 2.72, 2.74, 2.75, 2.76, 2.77, 2.8, 2.81, 2.87]}, "guest_off_its_site_Å": 0.07, "largest_move_of_a_host_atom_Å": 0.99, "the_cell's_moment_μB": 0, "highest_filled_orbital": {"eV": -0.08, "percent_on_the_guest": 0}, "lowest_empty_orbital": {"eV": 6.37, "percent_on_the_guest": 2}}, "-1": {"nearest_atoms_Å": {"O": [2.57, 2.57, 2.58, 2.72, 2.72, 2.72, 2.73, 2.73, 2.73, 2.87, 2.88, 2.88]}, "guest_off_its_site_Å": 0.0, "largest_move_of_a_host_atom_Å": 0.07, "the_cell's_moment_μB": 0, "highest_filled_orbital": {"eV": -0.05, "percent_on_the_guest": 0}, "lowest_empty_orbital": {"eV": 7.01, "percent_on_the_guest": 1}}}}}, "structure": {"host": {"relaxed_in": "r²SCAN", "relaxed_by": "our DFT code", "cell": {"a": 5.369, "c": 13.111}, "sites": [["La", "6a", 0, 0, 0.25], ["Al", "6b", 0, 0, 0], ["O", "18e", 0.47, 0, 0.25]], "starting_structure": "a measured one from the Crystallography Open Database"}, "defect_in_r²SCAN": {"supercell_vectors_Å": [[-5.369, 3.1, 8.74], [-5.369, -3.1, -8.74], [0.0, -6.199, 8.74]], "the_16_nearest_atoms_from_the_guest_by_charge_Å": {"0": [["O", 2.58, 0.04, -0.02], ["O", -1.32, -2.22, -0.03], ["O", -1.29, 2.27, 0.01], ["O", 0.12, -1.53, 2.19], ["O", 1.25, 0.97, 2.18], ["O", 1.26, -0.86, -2.23], ["O", 0.08, 1.6, -2.19], ["O", -1.46, -0.62, -2.23], ["O", -1.47, 0.7, 2.21], ["O", 1.39, -2.42, -0.02], ["O", -2.86, 0.04, -0.01], ["O", 1.42, 2.52, -0.04], ["Al", -0.03, -3.05, 1.07], ["Al", 2.65, -1.49, -1.11], ["Al", -0.03, 0.04, 3.24], ["Al", 2.65, 1.59, 1.07]], "-1": [["O", -1.29, 2.23, 0.0], ["O", 2.58, -0.01, 0.01], ["O", -1.29, -2.24, 0.0], ["O", 0.15, -1.57, 2.21], ["O", -1.43, -0.65, -2.21], ["O", 1.28, -0.91, -2.21], ["O", -1.43, 0.65, 2.21], ["O", 0.15, 1.57, -2.22], ["O", 1.29, 0.92, 2.22], ["O", 1.43, 2.47, 0.0], ["O", -2.86, -0.01, 0.0], ["O", 1.43, -2.48, 0.0], ["Al", 0.0, 0.0, 3.27], ["Al", 0.0, 0.0, -3.27], ["Al", -2.67, 1.55, 1.09], ["Al", 0.0, 3.09, -1.09]]}}}, "notes": {"on all the methods": ["Charges from +1 to −1 were calculated, in a supercell of 80 atoms whose images lie 10.7 Å apart. There, at one mean-value k-point, away from Γ, VASP relaxed 41 defect structures with PBEsol, and then, with r²SCAN, the best at each charge that the defect held. A relaxation stops, often at its first step in the second functional, once it is predicted to gain under 4 meV more in the first or 8 meV in the second (16 after its first step), and that gain is counted. One that runs out of steps may have up to 50 meV left. The size correction (after Kumagai and Oba) uses a static permittivity of 26 to 29 by axis. Of the structures in PBEsol, 16 began from random distortions, at charges of +1 and −1, and twelve of these came to no usable end. Where PBEsol left other forms near the best there, the lowest few were relaxed in r²SCAN too. Last, at +1, ten in PBEsol began with two of the host's O atoms joined, which led to a lower state at a charge of +1. That stage, with its finds carried to nearby charges, lowered the first supercell's own state by 0.09 eV at +1.", "With r²SCAN, VASP also ran the states that are stable or nearly so in a larger supercell, of 200 atoms whose images lie 14.2 Å apart, but not every run there finished and came to rest. So they all keep the first cell's energies.", "Much of the conduction-band bottom lies on La, whose 4f levels r²SCAN misplaces, so the defect's levels are less sure than usual.", "Only the nearest neighbours are listed, so longer bonds may be left out.", "Every value leaves out spin–orbit coupling, which in r²SCAN hardly changes the host's gap.", "The host was relaxed with its symmetry kept. On a coarser k-mesh that both codes took, VASP's gap with the supercell's PAW files differs from our DFT code's in HSE06 by +0.005 eV (+0.1%), and in DD-RSH-CAM by +0.012 eV (+0.2%).", "DD-RSH-CAM's share of exact exchange comes from the electronic permittivity in r²SCAN, and wasn't made self-consistent. Fitted to the screening in the random-phase approximation on r²SCAN's bands, its inverse range is 1.53 Å⁻¹.", "The search can still miss a lower structure. In 91 settled defects of a random sample, twelve further random starting structures at each charge that they held lowered the least energy at some Fermi level by over 0.1 eV in 11, in r²SCAN's first supercell. The median of those falls was 0.4 eV (17% of the gap), and the largest 1.9 eV. Counting unstable charges too, 27 of 424 states fell by over 0.1 eV. This record's values include no such further random structures.", "At a charge of +1, the search's last stage replaced its earlier state, for a gain of under 0.5 eV. That earlier state could still be the lower in a larger supercell or a hybrid.", "To scale any error here, 0.1 eV is 1.9% of this crystal's gap in HSE06. The tests and other runs of ours that the methods' notes cite mostly used earlier builds of the programs."], "on r²SCAN": ["Aligned by the mean electrostatic potential, HSE06's valence-band top lies 0.78 eV below r²SCAN's, and its conduction-band bottom 0.14 eV above r²SCAN's, whose gap is 4.39 eV with the supercell's settings. Unless it is said below, a deep level stays put while those edges move, so its depth changes by that edge's shift.", "At the level (0/−1) the hole is localised on and around one O (one with 2 Al, 3 La and 1 Sr neighbours). Its energy is taken from the orbital that it empties, in the distorted cell with that orbital filled, since r²SCAN would spread it out, and moves with the valence-band top from r²SCAN to HSE06. In our tests holes that spread this far over their neighbours came out 0.2 to 0.3 eV too deep in a cell of the usual size. It isn't known whether the defect can turn positive, since no starting structure put a second hole into the first one's distortion.", "At a charge of −1, it has 12 O at 2.58 to 2.86 Å, where La had 12 O at 2.52 to 2.85 Å. At a charge of 0 the defect has the localised hole. 38% of its orbital is on one O, with 45% in all on three more O, up to 5.3 Å away. The first O's 2 bonds to Al, of 1.89 Å, lengthen by 0.05 Å, its bond to Sr, of 2.58 Å, lengthens by 0.03 Å, and its 3 bonds to La, of 2.65 to 2.78 Å, lengthen by between 0.03 and 0.09 Å.", "At a charge of +1 it or the atoms near it can rearrange, but the best such structure that was found misses being stable by 0.22 eV where it comes nearest: it has 12 O at 2.61 to 2.84 Å, where La had 12 O at 2.52 to 2.85 Å, and one O atom has moved 0.9 Å towards the defect's site, and two O have formed a bond of 1.55 Å.", "The following capture's numbers are only for information, and aren't settled, since the carrier is loosely trapped, and in an earlier test in GaN such a one's emission came out 0.8 eV too low, or 23% of its gap. At a charge of 0 the defect can capture an electron from the conduction-band bottom, which frees 4.69 eV. The atoms then move, by 1.9 amu^½ Å in mass-weighted distance, and give 0.74 eV to phonons, so the emission peaks at 3.95 eV. Of that relaxation, 0.33 eV is the correction for the cell's size, mostly for the ions' polarisation beyond it. The motion and its forces are only those within the cell. By the forces that set off that motion, the phonons' mean energy is 61 meV, and so the Huang–Rhys factor is 12. That makes the band 0.50 eV wide at half its height in the cold, and 0.55 eV at 300 K. The two states' parabolas cross 5.2 eV up, which is the classical barrier to capture without light. Any error in HSE06's gap passes into these energies.", "By this method a hole also traps itself in the perfect crystal, by 0.36 eV, so no more than the rest of its depth binds it to the defect.", "O₂ is taken as no richer than at 1000 K and 1 bar, and all else is at 0 K. With the Fermi level less than 3.56 eV below the conduction-band bottom its energy is below zero, so it would form until it had pushed the Fermi level back.", "HSE06 often makes so wide a gap too narrow, by a few tenths of an eV or, in the widest, by over 2 eV, so levels may lie further from one edge or both than is given, and one just inside the true gap may be missed. The edges' error also passes into the formation energies of charged states, and of those with a shallow or localised carrier.", "The chemical potentials rest on energies at 0 K in r²SCAN, by our DFT code, of the elements, the host and any competing phases, each relaxed within its symmetry and searched for lower magnetic states in small cells. Those phases were picked from lists of known and predicted crystals by earlier calculations and learned potentials' estimates, so one may have been missed. Unmeasured cells that seem to be only the host with a little of the guest weren't counted.", "The potentials depend on a compound of which our lists have no measured structure. If it isn't really so stable, the defect would usually cost less."], "on HSE06": ["Our DFT code then relaxed the perfect cell and three of the defect's structures in HSE06, on the same lattice. The perfect cell's atoms moved by up to 0.03 Å, which gained 0.03 eV, and the defect's structures were given the same moves beforehand. The valence-band top and the gap of 5.48 eV are HSE06's by our DFT code for the crystal's own cell, whose atoms were relaxed likewise, but on a k-mesh and with its symmetry kept. That widened the gap by 0.16 eV.", "At each structure's end our DFT code searched for a lower electronic state, with the net spin free. The atoms were held in that search, so it can miss a state that is lower only once they have moved. For the states that count it found none more than 0.03 eV lower.", "As the Fermi level rises through the gap, the defect's charge seems to go from +1 to −1. (+1/−1) isn't settled: at a charge of 0, the study in r²SCAN, with self-interaction taken out, traps its hole, and the hybrid binds it less than that study does, and by under 0.6 eV if at all, starting from a structure from that study. Whatever that state's energy, the charges +1 and −1 cross 0.32 eV above the valence-band top and 5.16 eV below the conduction-band bottom, so the acceptor level is at least that deep. The charge of +1 may not be stable at all, since the state at a charge of 0 may lie lower.", "Counting from the valence-band top, the study from r²SCAN's energies, in HSE06's gap of 5.32 eV on r²SCAN's structure, has (0/−1) at 0.63 eV. That study's energy at a charge of 0 isn't plain r²SCAN's, whose self-interaction tends to spread a carrier. The trapped hole's energy is taken from its orbital, as calculated in the same structure without that carrier.", "At a charge of −1, it has 12 O at 2.56 to 2.89 Å, where La had 12 O at 2.49 to 2.87 Å. At a charge of +1, it has 12 O at 2.60 to 2.87 Å, where La had 12 O at 2.49 to 2.87 Å, and one O atom has moved 1.0 Å towards the defect's site, and two O have formed a bond of 1.49 Å.", "The defect's own relaxation in HSE06 gained 0.07 eV at +1 and 0.01 eV at −1. With self-interaction taken out, the study in r²SCAN traps a hole 0.63 eV from the valence-band top, at a charge of 0. Methods can differ by half an eV or more on such a carrier, even on one structure.", "These further numbers aren't settled. A state at a charge of 0 isn't counted, since a carrier is bound less than in r²SCAN with its self-interaction taken out. If it is counted, then by HSE06's own states, at +1, 0 and −1, the metastable (0/−1) lies 0.29 eV above the valence-band top. The energy of so spread a hole depends on the cell. At its one k-point, the perfect crystal's highest filled level lies 0.08 eV below the valence-band top, and the hole gains up to 0.15 eV by exchange with itself.", "No starting structure put a second hole into the first one's distortion, so a state with two may lie lower than any here, which would deepen its level or add one.", "HSE06 often makes so wide a gap too narrow, by a few tenths of an eV or, in the widest, by over 2 eV, so levels may lie further from one edge or both than is given, and one just inside the true gap may be missed.", "This Sr has no valence electron left to give once the defect's charge is −1, so at +1 the further holes are on the host's atoms."], "on DD-RSH-CAM": ["Our DFT code then relaxed the perfect cell and three of the defect's structures in DD-RSH-CAM, on the same lattice. The perfect cell's atoms moved by up to 0.02 Å, which gained 0.02 eV, and the defect's structures were given the same moves beforehand. The valence-band top and the gap of 6.42 eV are DD-RSH-CAM's by our DFT code for the crystal's own cell, whose atoms were relaxed likewise, but on a k-mesh and with its symmetry kept. That widened the gap by 0.10 eV. DD-RSH-CAM's share of exact exchange falls from 100% at short range to 23% at long range, which is the inverse of the crystal's electronic permittivity, and is half way between at 0.3 Å.", "At each structure's end our DFT code searched for a lower electronic state, with the net spin free. The atoms were held in that search, so it can miss a state that is lower only once they have moved. For the states that count it found none more than 0.03 eV lower.", "As the Fermi level rises through the gap, the defect's charge goes from +1 to −1. (+1/−1) lies 1.11 eV above the valence-band top and 5.30 eV below the conduction-band bottom. It takes more than one electron at once, but there the charge 0 lies 0.08 eV higher, so near that a negative U isn't shown.", "Counting from the valence-band top, the study from r²SCAN's energies, in HSE06's gap of 5.3 eV, has (0/−1) at 0.63 eV. That puts (0/−1) 4.69 eV below HSE06's conduction-band bottom. That study's energy at a charge of 0 isn't plain r²SCAN's, whose self-interaction tends to spread a carrier. The trapped hole's energy is taken from its orbital, as calculated in the same structure without that carrier.", "At a charge of −1, it has 12 O at 2.57 to 2.88 Å, where La had 12 O at 2.51 to 2.86 Å. At a charge of +1, it has 12 O at 2.61 to 2.87 Å, where La had 12 O at 2.51 to 2.86 Å, and one O atom has moved 1.0 Å towards the defect's site, and two O have formed a bond of 1.47 Å.", "The defect's own relaxation in DD-RSH-CAM gained 0.10 eV at +1, 0.11 eV at 0 and 0.01 eV at −1. With self-interaction taken out, the study in r²SCAN traps a hole 0.63 eV from the valence-band top, at a charge of 0. Methods can differ by half an eV or more on such a carrier, even on one structure.", "The following capture's numbers are only for information, and aren't settled, since one of its two states isn't counted as stable. At a charge of 0 the defect can capture an electron from the conduction-band bottom, which frees 5.39 eV. The atoms then move, by 2.3 amu^½ Å in mass-weighted distance, and give 1.19 eV to phonons, so the emission peaks at 4.20 eV. Of that relaxation, 0.37 eV is the correction for the cell's size, mostly for the ions' polarisation beyond it. The motion and its forces are only those within the cell. By the forces that set off that motion, the phonons' mean energy is 65 meV, and so the Huang–Rhys factor is 18. That makes the band 0.65 eV wide at half its height in the cold, and 0.71 eV at 300 K. The two states' parabolas cross 3.7 eV up, which is the classical barrier to capture without light. Any error in DD-RSH-CAM's gap passes into these energies. This capture is at the level (0/−1), 1.03 eV above the valence-band top and 5.39 eV below the conduction-band bottom. That isn't among the levels above, since the state at a charge of 0 misses being stable by 0.08 eV where it comes nearest. In that state, with one unpaired electron and 69% of the atoms' spin on one O, it has 12 O at 2.55 to 2.93 Å, where La had 12 O at 2.51 to 2.86 Å.", "No starting structure put a second hole into the first one's distortion, so a state with two may lie lower than any here, which would deepen its level or add one.", "In our tests on oxides of Zn, Cd or main-group metals, DD-RSH-CAM's gap was usually wider than the measured one, in nine of them by 0.7 eV on average. So this gap may be too wide, and levels may lie nearer one edge or both than is given.", "This Sr has no valence electron left to give once the defect's charge is −1, so at +1 the further holes are on the host's atoms."]}, "run_times": ["HSE06 single point, with a search for lower states, in our DFT code (80 atoms): 240 s on 8 vCPUs (AMD EPYC).", "HSE06 relaxation, with a search for lower states, in our DFT code, 4 runs (80 atoms): 300 to 1,302 s each on 8 vCPUs (AMD EPYC, Intel Xeon).", "HSE06 band edges of the host in our DFT code (10 atoms): 9 s on 16 vCPUs (AMD EPYC).", "HSE06 relaxation of the host's own cell in our DFT code (10 atoms): 35 s on 8 vCPUs (Intel Xeon).", "HSE06 band edges of the host in our DFT code (10 atoms): 36 s on 8 vCPUs (Intel Xeon).", "DD-RSH-CAM single point, with a search for lower states, in our DFT code, 2 runs (80 atoms): 336 to 349 s each on 8 vCPUs (AMD EPYC, Intel Xeon).", "DD-RSH-CAM relaxation, with a search for lower states, in our DFT code, 4 runs (80 atoms): 354 to 2,557 s each on 8 vCPUs (AMD EPYC, Intel Xeon).", "DD-RSH-CAM band edges of the host in our DFT code (10 atoms): 19 s on 16 vCPUs (AMD EPYC).", "DD-RSH-CAM relaxation of the host's own cell in our DFT code (10 atoms): 54 s on 8 vCPUs (Intel Xeon).", "DD-RSH-CAM band edges of the host in our DFT code (10 atoms): 38 s on 8 vCPUs (AMD EPYC).", "HSE06 single point of a reference in our DFT code, 2 runs (1 to 4 atoms): 17 to 67 s each on 8 vCPUs (AMD EPYC).", "r²SCAN single point, with a search for lower states, in our DFT code, 3 runs (80 atoms): 42 to 84 s each on 8 vCPUs (AMD EPYC, Intel Xeon).", "r²SCAN single point of a reference in our DFT code, 2 runs (1 to 4 atoms): 3 to 5 s each on 8 vCPUs (AMD EPYC)."]}